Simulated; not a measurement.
{"title": "A matched pair for the selective deposition of HfO₂: Hf(NEtMe)₄, with no inhibitor, on Cu(111) and on hydroxylated SiC", "precursor": "Hf(NEtMe)₄ [tetrakis(ethylmethylamido)hafnium]", "series": ["Selective deposition: each precursor, with no inhibitor, on two surfaces. The first is bare Cu(111), and the second is 4H-SiC(0001), with one OH on each top Si atom", "Selective deposition: Hf(NEtMe)₄ [tetrakis(ethylmethylamido)hafnium], with no inhibitor, on two surfaces. The first is bare Cu(111), and the second is each member in turn"], "method": "Plane-wave PAW DFT, on periodic slabs. Learned potentials quenched any glass and proposed the poses and paths, and r²SCAN+rVV10 refined the lowest, so it gives the structures, bond lengths and charges. The other functionals' energies are single points on those structures, with hybrids only where the slab has a gap. A lower pose or path may exist, and only a few sorts of first reaction were searched.", "known_errors": "Such calculations failed our test of whether they predict a measured selectivity. A kinetic rule, which we fixed beforehand, turned their energies into a call of growth on one surface, on the other, or with no selectivity. It was right for 22 of 50 published cases (44%), where always saying “no selectivity” is right for 25. Of the 25 selective cases it got 6 and had 3 backwards, and it called 9 of the other 25 selective. Where all the functionals agreed it was right for 19 of 38. On 24 further cases it got 11, as does that same guess. This tests the slabs, the energies and that rule together, and says nothing of any one energy's accuracy. The simpler comparisons of rates that are given here weren't tested themselves, and neither they nor the methods' agreement should be read as a forecast of whether or where a film grows. Each surface is one small, ideal patch, which is taken to stay as it is. A rate is that of the most reactive site that was found, however scarce, so a face with few such sites can seem as reactive as one with many. Steps, grain boundaries, dirt, later reactions, the precursor's decomposition in the gas and the growth of nuclei are left out, so a ratio of first steps' rates isn't a film's selectivity. This method's transition states missed our check against measurements: r²SCAN+rVV10 put 18 of 19, mostly of small molecules on silicon and metals, lower against the gas than experiments do, and was off by 0.38 eV on average (76% of their mean size, or 3.7 decades in a rate at 250 °C), and rev-vdW-DF2 by 0.30 eV (59%). A second check judged r²SCAN+rVV10's mean errors by pass marks that we fixed beforehand. Its measurements are mostly of small molecules, and its desorptions mostly of weakly bound ones, near 200 K. The 55 free-energy barriers to desorption from metals were 22% off, mostly too high, which passes, but is no better than guessing one value for all (rev-vdW-DF2 was 30% off, mostly too low, and misses). Without Au and Ag r²SCAN+rVV10's error is 32%, which would miss. The 31 on bare oxides and graphite were 18% off, which passes (rev-vdW-DF2 was 29% off, and misses). The 20 prefactors of desorption were 1.5 decades off, mostly too high, which only just passes, but is no better than guessing one value for all. The 16 free-energy barriers to a first reaction on metals were 26% off, mostly too low, which misses (rev-vdW-DF2 was 26% off, mostly too low, and misses). The 14 free-energy barriers to a layer's decomposition on metals were 51% off, mostly too high, which misses, and is no better than guessing one value for all (rev-vdW-DF2 was 50% off, and misses). The worst was four times too high, in a perfect layer that left its fragments no free site, and 3 more layers gave no value. The 10 chances that a precursor reacts at a collision were 4.2 decades off, too high in 8, which misses, and is no better than guessing one value for all (rev-vdW-DF2 was 4.0 decades off, too high in 8, and misses). About half of those references are our estimates from the dose that saturates a face, whereas the calculation is for its best site. The 12 chances that H₂ or CH₄ reacts at a collision with a metal were 1.6 decades off, too high in 12, which passes (rev-vdW-DF2 was 1.0 decades off, too high in 10, and passes). The 43 full layers' densities were 27% off, which misses. On metals the outcome was right for 42 of 43 molecules that react on heating, and 18 of 27 that leave whole, which misses. Another 5 of its slowest cases hadn't ended. No rate was checked for a precursor of Mo, Ru or Hf, on a native oxide, or for any precursor on a layer.", "definitions": "Energies are electronic ones, in eV, with no zero-point term. A binding energy, a top and a reaction energy count from the surface and the molecule apart, and are negative where they lie lower. A reaction's top is its highest saddle, or what stands in for one, and its products may lie higher still. Its barrier is that top above the whole molecule's bound state, as it's given. No barrier was searched between that state and the gas or a path's start, so the desorption barrier is taken as the binding's size. A reaction's values are those of the site where its path was followed, and its product may lie lower at another. A table of the fastest reaction's rates takes each method's own fastest at each temperature. A star marks what is bound to the surface, and ·H a molecule or ligand that has taken up a hydrogen.", "rates": {"about": "Rates are by transition-state theory, from each named method's energies on r²SCAN+rVV10's structures, with a value for each temperature. The spread is the range of the methods' logarithms. rev-vdW-DF2 and optB88-vdW are close kin, so their agreement shows little. Gases are ideal, with their translation, rigid rotation, symmetry number and spin. Calculated vibrations are r²SCAN+rVV10's harmonic ones, of the whole molecule and of the surface's light atoms that it engages. A small imaginary one counts as real, and any under 50 cm⁻¹ is raised to that. Estimated vibrations come from a rule of ours, which turns a gas's rigid motions into soft vibrations and is fitted to calculated ones, so their prefactors are only typical ones. On 919 calculated states, most of them outside that fit, it misses the free energy's thermal part by 12% on average (about 13-fold in a rate at 280 °C), and by far more with bulky ligands, so it's shifted to match a like calculated state where there is one. Every site is taken to cover 0.2 nm², to match the calculated one, to ignore its neighbours and to trap each molecule that strikes it while it's empty. Desorption follows from that by detailed balance. “At once” marks a constant over kT/h, about 10¹³ s⁻¹, where this theory fails and no spread is given. A reaction's rate is how fast an unreacted site is converted for good, if that were its only reaction. A product can fall back until its by-product leaves, or until a further step uses it up, which is assumed to take a second. Only the time that a site spends unreacted is counted, so a rate can exceed that step's. An H atom that splits off an arriving molecule on a metal is assumed not to return. The rate includes the wait for a molecule, so it can't exceed the collisions, and methods that all reach that limit may still differ on the barrier. Tunnelling, other conformers and a weakly bound molecule's free gliding are left out, so the spread isn't the whole error. These are single steps on an ideal face, and not rates of growth.", "celsius": [150, 250, 350], "pressures_Pa": {"precursor": 10}}, "surfaces": {"Cu(111)": {"is": "bare Cu(111)", "work_function_eV": {"r²SCAN+rVV10": 4.94}}, "hydroxylated SiC": {"is": "4H-SiC(0001), with one OH on each top Si atom", "note": "The full, ordered layer is an idealised ending. It ends on a hexagonally stacked bilayer, which is one of this polytype's two sorts of terrace.", "slab's_band_edges_from_the_vacuum_eV": {"r²SCAN+rVV10": {"highest_filled": -5.77, "lowest_empty": -2.99}, "HSE06-D3(BJ)": {"highest_filled": -6.27, "lowest_empty": -2.9}}}}, "precursor_on_the_clean_surfaces": {"Cu(111)": {"cell": "1.48 nm², 108 atoms before the gas, 3×3 k-points and 510 eV", "whole_molecule": {"held_by": "3 bonds between its Hf and the face's Cu and 2 bonds between its N and the face's Cu", "shortest_distances_Å": {"its Hf to the face's Cu": 3.02, "its N to the face's Cu": 2.22}, "its_most_stretched_bond": "Hf–N, by 4%", "bader_charge_of_the_bound_molecule_e": 0.11, "binding_energy_eV": {"r²SCAN+rVV10": -1.93, "rev-vdW-DF2": -1.32, "optB88-vdW": -1.54, "spread": "0.61 eV (32%)"}, "vibrations": "calculated", "desorption": {"log10_prefactor_per_second_at_250_C": 21.7, "log10_rate_constant_per_second": {"r²SCAN+rVV10": [-0.3, 3.9, 6.7], "rev-vdW-DF2": [6.9, 9.7, 11.6], "optB88-vdW": [4.3, 7.7, 9.9], "spread": [7.2, 5.8, 4.9]}}}, "fastest_reaction_by_r²SCAN+rVV10_at_250_C": {"equation": "Hf(NEtMe)₄ → C₁₂H₃₁HfN₄* + H*, by C–H scission", "doubts": ["Some of these results are doubtful; see the notes after them."], "sort": "scission of one of its C–H bonds", "lengths_at_its_top_Å": {"C–H, parting": 1.64}, "bader_charge_of_the_gas's_atoms_at_its_end_e": 0.3, "barrier_eV": {"r²SCAN+rVV10": 0.6, "rev-vdW-DF2": 0.56, "optB88-vdW": 0.61, "spread": "0.05 eV (8%)"}, "top_eV": {"r²SCAN+rVV10": -1.33, "rev-vdW-DF2": -0.76, "optB88-vdW": -0.93, "spread": "0.57 eV (43%)"}, "reaction_energy_eV": {"r²SCAN+rVV10": -1.64, "rev-vdW-DF2": -1.05, "optB88-vdW": -1.23, "spread": "0.59 eV (36%)"}, "vibrations": "calculated and estimated", "log10_prefactor_per_second_at_250_C": 13.6, "notes_on_the_results": {"doubts": ["By r²SCAN+rVV10 at 250 °C its H could return within a second, so its rate holds only if that H is carried off."]}}, "log10_rate_of_the_fastest_reaction_per_site_per_second": {"r²SCAN+rVV10": [4.1, 4.1, 4.0], "rev-vdW-DF2": [4.1, 3.6, 2.6], "optB88-vdW": [4.1, 4.0, 3.7], "spread": [0.0, 0.5, 1.4]}, "other_reactions": [{"equation": "Hf(NEtMe)₄ → Hf(NEtMe)₃* + NEtMe*", "doubts": ["Some of these results are doubtful; see the notes after them."], "r²SCAN+rVV10": {"top_eV": -1.52, "reaction_energy_eV": -2.09}, "notes_on_the_results": {"doubts": ["At 250 °C its product mostly falls back.", "Its reaction energy is that of a lower form of the product, to which no way was calculated."]}}]}, "hydroxylated SiC": {"cell": "1.80 nm², 242 atoms before the gas, 1×1 k-points and 540 eV", "whole_molecule": {"held_by": "no bond or hydrogen bond, going by distances", "shortest_distances_Å": {"its H to the face's H": 2.07}, "bader_charge_of_the_bound_molecule_e": 0.04, "binding_energy_eV": {"r²SCAN+rVV10": -0.82, "rev-vdW-DF2": -0.68, "optB88-vdW": -1.05, "HSE06-D3(BJ)": -0.85, "ωB97M-V": -0.91, "spread": "0.37 eV (45%)"}, "vibrations": "calculated", "desorption": {"log10_prefactor_per_second_at_250_C": 19.7, "log10_rate_constant_per_second": {"r²SCAN+rVV10": [11.3, 12.9, "at once"], "rev-vdW-DF2": ["at once", "at once", "at once"], "optB88-vdW": [8.6, 10.8, 12.2], "HSE06-D3(BJ)": [10.9, 12.6, "at once"], "ωB97M-V": [10.3, 12.1, "at once"]}}}, "fastest_reaction_by_r²SCAN+rVV10_at_250_C": {"equation": "O–H* + Hf(NEtMe)₄ → O–Hf(NEtMe)₃* + HNEtMe", "sort": "exchange of its NEtMe with the face's O–H", "lengths_at_its_top_Å": {"O–H, parting": 1.17, "H–N, forming": 1.36, "Hf–O, forming": 3.49}, "barrier_eV": {"r²SCAN+rVV10": 0.16, "rev-vdW-DF2": 0.14, "optB88-vdW": 0.13, "HSE06-D3(BJ)": 0.17, "ωB97M-V": 0.27, "spread": "0.14 eV (88%)"}, "top_eV": {"r²SCAN+rVV10": -0.66, "rev-vdW-DF2": -0.54, "optB88-vdW": -0.92, "HSE06-D3(BJ)": -0.69, "ωB97M-V": -0.64, "spread": "0.38 eV (58%)"}, "reaction_energy_with_the_by_product_in_the_gas_eV": {"r²SCAN+rVV10": -1.43, "rev-vdW-DF2": -1.23, "optB88-vdW": -1.53, "HSE06-D3(BJ)": -1.54, "ωB97M-V": -1.57, "spread": "0.34 eV (24%)"}, "the_same_with_the_product_settled_to_a_lower_form_which_the_rates_do_not_use_eV": {"r²SCAN+rVV10": -1.93, "rev-vdW-DF2": -1.63, "optB88-vdW": -1.94, "HSE06-D3(BJ)": -1.94, "ωB97M-V": -2.06, "spread": "0.43 eV (22%)"}, "desorption_barrier_of_the_by_product_eV": "The products lie under 0.1 eV higher apart than where the path ended, which may be a strained state.", "vibrations": "calculated", "log10_prefactor_per_second_at_250_C": 12.4}, "log10_rate_of_the_fastest_reaction_per_site_per_second": {"r²SCAN+rVV10": [3.8, 2.6, 1.7], "rev-vdW-DF2": [2.6, 1.5, 0.7], "optB88-vdW": [4.1, 4.0, 3.5], "HSE06-D3(BJ)": [3.9, 2.8, 1.9], "ωB97M-V": [3.6, 2.4, 1.5], "spread": [1.5, 2.5, 2.8]}}}, "comparison": {"about": "These are calculated steps on ideal slabs, and no forecast of whether or where a film grows, even where the methods agree. A rule that we built on such steps called 22 of 50 published cases of selective deposition rightly (44%), where always saying “no selectivity” gets 25. What follows comes from the same states as the rates above. The precursor's uptake is how often an empty site gains it for at least a second. Where the bound molecule stays that long, every collision is assumed to count, less any that a calculated saddle before that state turns back. Otherwise it's the collisions times the chance of its likeliest reaction that leaves its central atom there. It has a range where a product can fall back or carry that atom off, or where the whole molecule, if it ignored its neighbours, would fill most sites but leaves within a second, as the further step that uses that state up takes a second or no time. Where r²SCAN+rVV10 has a by-product leave within that second, its calculated exit is the further step, and gives no range.", "log10_of_the_precursor's_uptake_on_Cu(111)_over_that_on_hydroxylated SiC": {"r²SCAN+rVV10": [0.3, 1.5, 2.4], "rev-vdW-DF2": [1.5, 2.2, 1.9], "optB88-vdW": [0.0, 0.0, 0.1], "spread": [1.5, 2.2, 2.3]}, "at_250_C": "By r²SCAN+rVV10, on Cu(111) the precursor is taken up by reacting (Hf(NEtMe)₄ → C₁₂H₃₁HfN₄* + H*, by C–H scission), at about 10^4 s⁻¹. On Cu(111) that holds only if the H that it loses doesn't return. On hydroxylated SiC the precursor is taken up by reacting (O–H* + Hf(NEtMe)₄ → O–Hf(NEtMe)₃* + HNEtMe), at about 10^3 s⁻¹. Its calculated uptake is at least tenfold faster on Cu(111) by r²SCAN+rVV10 and rev-vdW-DF2, but within tenfold on the two by optB88-vdW. It's over 1 s⁻¹ on both by all 3 methods."}, "run_times": {"about": "Measured hours of all the calculations that this pair draws on, most of which other records share. A card is a GPU.", "programs": ["dft", "dft", "PET-MAD-S 1.6.0", "dft-python", "simple-dftd3 1.7"], "r²SCAN+rVV10": {"core_hours": 1309.47}, "rev-vdW-DF2": {"core_hours": 60.51}, "optB88-vdW": {"core_hours": 54.15}, "HSE06-D3(BJ)": {"core_hours": 46.83}, "ωB97M-V": {"core_hours": 174.7, "card_hours": 0.01}, "searches, and other runs": {"core_hours": 297.54, "card_hours": 0.1}}}